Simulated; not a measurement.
{"formula": "PuI2Br", "space_group": "Immm", "property": "one free layer's structure and bands, and the energy to peel it off the crystal", "method": {"name": "r²SCAN+rVV10, with HSE06 for the gap that is marked so", "program": "dft", "known_error": "Layers with moments or a Hubbard U are all but untested against measurement, and in our tests of r²SCAN+rVV10 on others its exfoliation energies lay within the wide scatter of measurements for three crystals and 35% under the one measurement for a fourth, the gaps of 11 monolayers were on average a fifth narrower than tunnelling spectra give on a substrate (which itself narrows them), and the ionisation energies of three dichalcogenides were within 0.15 eV of the usual values on a substrate, so that with the narrow gaps their affinities came out 0.4 to 0.6 eV too large, while wide-gap BN's ionisation energy was 1.5 eV too small. Those tests were all without HSE06."}, "notes": ["Here k is in the reciprocal vectors of the layer's cell.", "The f electrons may fill other orbitals in each run in HSE06 or with spin–orbit coupling, which isn't checked, so those gaps are less sure.", "The layer's other figures leave out spin–orbit coupling.", "The free layer keeps the order of spins that it has within the crystal, and no other was tried.", "The shortest contact between the crystal's layers is I–I.", "The layer was relaxed with about 14 Å of vacuum between its images, keeping its symmetry, and wasn't tested for distortions or unstable vibrations. Its cell is converged to about 0.3% by its stress, with any steps made between relaxations in fixed cells.", "The space group and the ground state are the bulk crystal's, as are the sizes of the errors in the later notes, though their warnings about the method hold for the layer too.", "The remaining notes are on the crystal's structure and ground state.", "A partly filled 5f shell has several states in r²SCAN, and a calculation can end in one that is up to 0.1 eV per atom above the lowest, with another gap and another ranking of the magnetic orders.", "r²SCAN puts the filled 5f levels of plutonium too high and the empty ones too low, so the real gap may be much wider than r²SCAN's, as it was by 1.5 to 2 eV in our tests of three dioxides.", "With spin–orbit coupling a gap in r²SCAN+rVV10 is usually too narrow, so it needn't be nearer the real one than the gap without.", "r²SCAN+rVV10 can choose the wrong magnetic order, or give one to a crystal that really has none."], "caution": "Some of these results are doubtful; see the notes after them.", "structure": {"free_layer": {"layer_group_in_its_standard_setting": "pmmm", "cell": {"a": 4.424, "b": 5.733, "gamma": 90.0}, "columns": ["element", "x", "y", "height_Å", "moment_within_its_sphere_μB"], "atoms": [["Pu", 0.0, 0.0, 0.0, 4.83], ["I", 0.5, 0.0, -2.165, -0.05], ["I", 0.5, 0.0, 2.165, -0.05], ["Br", 0.0, 0.5, 0.0, -0.03]], "relaxed_in": "r²SCAN+rVV10"}, "bulk_crystal": {"cell": {"a": 4.457, "b": 5.747, "c": 12.916}, "sites": [["Pu", "2a", 0, 0, 0], ["I", "4j", 0.5, 0, 0.166], ["Br", "2d", 0.5, 0, 0.5]], "relaxed_in": "r²SCAN+rVV10", "starting_structure": "a calculated one from the Alexandria database"}}, "values": {"exfoliation_energy_meV_per_Å2": 11.8, "exfoliation_energy_meV_per_atom": 76, "layer_band_gap_eV": 0.84, "layer_gap_is_direct": null, "layer_least_direct_gap_within_one_spin_eV": 0.89, "layer_least_direct_gap_at": "S", "layer_band_gap_hse06_eV": 2.54, "layer_band_gap_with_spin_orbit_eV": 0.69, "layer_ionisation_energy_eV": 5.99, "layer_electron_affinity_eV": 5.15, "layer_magnetic_order": "ferromagnetic", "layer_net_moment_μB_per_formula_unit": 5.0, "layer_thickness_between_outermost_nuclei_Å": 4.33, "layer_strain_when_freed_percent": {"least": -0.7, "greatest": -0.2}, "layer_spacing_in_the_crystal_Å": 6.46, "shortest_contact_between_layers_Å": 4.23}, "ground_state": {"method": "r²SCAN+rVV10", "program": "dft", "energy_above_hull_meV_per_atom": 51, "magnetic_order": "ferromagnetic", "kind_of_order_is_decided_in_this_method": false}, "notes_on_the_results": {"notes": ["The layer's gap comes out indirect, with its valence top at Γ and its conduction bottom at a point near k = (0.39, 0.5), but by under 0.1 eV, too little for the method to settle.", "In HSE06, by the DFT code, at the same positions and without spin–orbit coupling, the layer's gap is 2.54 eV. The crystal's gap in HSE06 is 2.38 eV.", "In the DFT code's r²SCAN+rVV10, the layer's gap is 0.69 eV with spin–orbit coupling and 0.84 eV without. The gaps alone don't show whether it has inverted the bands. The run with the coupling was started with the spins along the layer's normal.", "The layer keeps about the crystal's gap, which suggests that its f electrons fill the same orbitals. If they don't, the exfoliation energy may be far off.", "The remaining notes are on the crystal's structure and ground state.", "The crystal's relaxation moved far from the starting structure.", "The crystal's relaxation began in space group C2/m with 4 atoms in the primitive cell, and ended within 0.03 Å of the higher symmetry of space group Immm.", "The ground state's moments on plutonium are the spins alone, without the orbital moments that spin–orbit coupling brings. The real moments on plutonium, and their order, may be quite different, or they may vanish.", "The magnetic order is undecided, since the lowest states are too close to rank with confidence.", "The gap depends on the order: in r²SCAN+rVV10 and on the same k-points, another state, with opposed spins and no net moment, has a gap that is 0.05 eV wider."]}, "run_times": {"this_property": ["r²SCAN+rVV10 single point, 4 runs (4 atoms, spin-polarised): from 1.7 min (42 k-points, cell with vacuum) to 3.7 min (252 k-points) on 4 vCPUs (Intel Xeon), summing to 10 min.", "r²SCAN+rVV10 single point (4 atoms, 252 k-points, spin-polarised): 23 s on 16 vCPUs (AMD EPYC).", "r²SCAN+rVV10 relaxation in a fixed cell, 4 runs (4 atoms, 42 k-points, spin-polarised, cell with vacuum): from 47 s (3 steps) to 52 s (2 steps) on 16 vCPUs, summing to 3.3 min.", "r²SCAN+rVV10 single point with band energies, 2 runs (4 atoms, 42 k-points, bands at 82 k-points, spin-polarised, cell with vacuum): 56 to 57 s each on 16 vCPUs (Intel Xeon).", "r²SCAN+rVV10 single point with band energies, 3 runs (4 atoms, spin-polarised, cell with vacuum): from 2.2 min to 2.5 min (both of those: 42 k-points, bands at 25 k-points) on 4 vCPUs (Intel Xeon), summing to 7.1 min.", "HSE06 single point with band energies, with its SCF unconverged, 2 runs (4 atoms, 18 k-points, bands at 4 k-points, spin-polarised): 52 to 60 s each on 16 vCPUs (Intel Xeon).", "PBEsol+U single point, 4 runs (4 atoms, spin-polarised): from 6 s (16 k-points) to 22 s (8 k-points, cell with vacuum) on 4 vCPUs (Intel Xeon), summing to 58 s.", "PBEsol+U search for the lowest filling of the orbitals, 2 runs (4 atoms, spin-polarised, light settings): 20 s (16 k-points) and 2.2 min (8 k-points, cell with vacuum) on 4 vCPUs (Intel Xeon).", "HSE06 single point with band energies, 3 runs (4 atoms, spin-polarised): from 1.9 min (48 k-points, bands at 1 k-point) to 9.2 min (18 k-points, bands at 4 k-points) on 16 vCPUs (Intel Xeon), summing to 13 min.", "r²SCAN+rVV10+SOC single point with band energies, 2 runs (4 atoms, 24 k-points, cell with vacuum): 2.0 min (bands at 19 k-points) and 3.0 min (with a search for the band edges over many further k-points) on 16 vCPUs (Intel Xeon).", "Together these used 8.3 vCPU-hours."]}}